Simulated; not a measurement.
{"formula": "Zr2TiInC", "space_group": "P4/mmm", "property": "plasma frequency and Fermi velocity", "method": {"name": "r²SCAN", "program": "The DFT code and BoltzTraP2 26.3.1", "known_error": "In our tests on 28 metals, its plasma frequencies missed the measured ones by 13% in the median and were mostly too high, most of all in the magnets Fe and FeSn, at 1.7 and 2.6 times the measured."}, "notes": ["BoltzTraP2 interpolated the bands from 216 irreducible k-points. The sums over the Fermi surface are at 300 K, without spin–orbit coupling. The plasma frequency is Drude's, unscreened. All electrons are taken to have one mean free path λ, which isn't calculated. Correlations that make electrons heavier are left out.", "These are the figures of the magnetic order that is given, and can change much with that order.", "The remaining notes are on the crystal's structure and ground state.", "r²SCAN can give a metal moments that are too large, or that the real one lacks, and can choose the wrong order."], "caution": "The crystal's structure or ground state is in some doubt; see the notes after the results.", "structure": {"cell": {"a": 4.605, "c": 4.21}, "sites": [["Zr", "2e", 0, 0.5, 0.5], ["Ti", "1a", 0, 0, 0], ["In", "1c", 0.5, 0.5, 0], ["C", "1b", 0, 0, 0.5]], "relaxed_in": "r²SCAN", "starting_structure": "a calculated one from the Alexandria database"}, "values": {"plasma_frequency_eV": 2.89, "rms_fermi_velocity_1e5_m_per_s": 3.55, "resistivity_times_mean_free_path_1e-16_ohm_m2": 22.5, "lowest_plasma_frequency_eV": 2.83, "highest_plasma_frequency_eV": 2.99, "resistivity_times_mean_free_path_along_best_axis_1e-16_ohm_m2": 21.6, "resistivity_times_mean_free_path_along_worst_axis_1e-16_ohm_m2": 23.0, "spin_polarisation_of_current_percent": -49}, "ground_state": {"method": "r²SCAN", "program": "dft", "energy_above_hull_meV_per_atom": 23, "magnetic_order": "ferromagnetic", "kind_of_order_is_decided_in_this_method": false}, "notes_on_the_results": {"notes": ["The plasma frequency is 2.83 eV in the ab plane and 2.99 along c, with a root mean square of 2.89.", "The resistivity times λ is 23.0 × 10⁻¹⁶ Ω m² in the ab plane and 21.6 along c, with a harmonic mean of 22.5.", "The mean plasma frequency is 1.45 eV for the majority spin and 2.49 eV for the minority spin, which add in squares. In these sums the two spins have 0.22 and 0.23 states per eV and atom, with root-mean-square velocities of 2.54 and 4.32 × 10⁵ m/s. With one relaxation time, the current's spin polarisation is 49%, in favour of the minority spin.", "The remaining notes are on the crystal's structure and ground state.", "The magnetic order is undecided, since the lowest states are too close to rank with confidence."]}, "run_times": {"this_property": ["r²SCAN single point with band energies (5 atoms, 1,024 k-points, bands at 90 k-points, spin-polarised): 21 s on 4 vCPUs (AMD EPYC).", "r²SCAN single point with band energies, 2 runs (5 atoms, 1,024 k-points, spin-polarised): 11 s (bands at 216 k-points) and 13 s (bands at 320 k-points) on 16 vCPUs (AMD EPYC).", "BoltzTraP2, band interpolation and Boltzmann transport, 2 runs (5 atoms): 5 s (8 bands, 90 irreducible k-points) and 6 s (9 bands, 216 irreducible k-points) on 4 vCPUs (AMD EPYC).", "Together these used 8.5 vCPU-minutes."]}}